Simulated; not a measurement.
{"material": "amorphous Zr₀.₇La₀.₃O₁.₅₉N₀.₁₈ on 4H-SiC", "family": "amorphous insulators on GaN and silicon carbide", "design": {"channel": "4H-SiC", "host": "Zr", "guest": "La", "share": 0.3, "nitrogen": 0.1}, "what": "one periodic stack of partly crystallised Zr₀.₇La₀.₃O₁.₅₉N₀.₁₈ and 4H-SiC(0001), with two interfaces", "formula": "La10Zr23C120H24N6O64Si120", "method": "Quenched from the melt with the learned potential PET-MAD, and partly relaxed in r²SCAN with the channel's inner planes held. The barriers use this stack's line-up, HSE06 edges for the channel, and dielectric-dependent PBE0 edges for the vibrating glass. The channel is two mirrored halves, whose backs are capped with hydrogen and face each other across a gap.", "check_against_measurements": {"summary": "Barriers for holes were compared with 18 photoemission values from three groups, mostly of simple oxides on GaN. A change of insulator within one group's values was 0.63 eV off, against 1.03 eV for predicting no change, but among the metal oxides alone it was hardly better than predicting no change. Barriers for electrons failed the same check (1.6 eV off, no better than no change), and oxynitrides, the interface's own dipole and the other properties are unchecked.", "properties": {"barrier for holes": {"bar": "missed, with an error in a change of 0.63 eV, where 0.5 was allowed and predicting no change gives 1.03", "least_change_taken_as_resolved": "0.65 eV"}}, "failed": {"barrier for electrons": "an error in a change of 1.63 eV, against a bar of 0.50 and 1.60 for predicting no change"}}, "known_limit": "Against 12 measured cases on GaN and SiC, ten of this method's conduction edges were within about 0.8 eV, as often high as low. MgO's was about 3 eV too low, and that of an oxide of Al and Ti 1.5 eV too high. So a change in the barrier for electrons between insulators was no better than predicting none.", "caveats": ["By our own rule, a cell is partly crystallised if its cations' strongest Bragg peak is over half a perfect crystal's. Glassy ones have 0.15 to 0.4 of it, and some lie between.", "The hybrid's gaps of these glasses can miss those of real films by about 2 eV either way. Silica's is 9.9 eV against a measured 8.9 (Afanas'ev and Stesmans, 2000), and MgO's barriers on GaN are 2.3 eV for holes and 0.1 for electrons, against a measured 1.2 and 2.8 (Supardan and colleagues, 2019)."], "quench_ps": 14.1, "partly_crystallised": true, "strongest_bragg_peak_of_the_cations": 0.519, "barriers_ev": {"electrons": 0.487, "holes": 1.088}, "r2scan_gap_at_one_k_point_ev": 1.179, "largest_force_left_ev_angstrom": 0.113, "structure_from_learned_potential": {"lattice_angstrom": [[9.228, 5.328, 0.0], [-9.228, 5.328, 0.0], [0.0, 0.0, 44.414]], "sites_fractional": [["Si", 0.0002, 0.5039, 0.6161], ["Si", 0.1671, 0.8372, 0.6166], ["Si", 0.9972, 0.0028, 0.6166], ["Si", 0.1629, 0.3357, 0.6184], ["Si", 0.3352, 0.6717, 0.6185], ["Si", 0.3341, 0.1745, 0.6183], ["Si", 0.4999, 0.5039, 0.6187], ["Si", 0.6686, 0.8362, 0.6146], ["Si", 0.5025, 0.0026, 0.6131], ["Si", 0.6666, 0.3366, 0.6188], ["Si", 0.8385, 0.6725, 0.617], ["Si", 0.8331, 0.1663, 0.6165], ["C", 0.1691, 0.6714, 0.6031], ["C", 0.3342, 0.0057, 0.6033], ["C", 0.166, 0.1691, 0.6034], ["C", 0.3323, 0.5033, 0.6037], ["C", 0.4999, 0.8345, 0.6017], ["C", 0.5007, 0.337, 0.6035], ["C", 0.6684, 0.668, 0.6029], ["C", 0.8337, 0.0028, 0.6014], ["C", 0.6688, 0.171, 0.6028], ["C", 0.8325, 0.5027, 0.6029], ["C", 0.0023, 0.8385, 0.6022], ["C", 0.9978, 0.3345, 0.6025], ["Si", 0.1672, 0.6672, 0.5606], ["Si", 0.3336, 0.0013, 0.5603], ["Si", 0.1669, 0.1674, 0.5609], ["Si", 0.333, 0.5004, 0.5612], ["Si", 0.4995, 0.8331, 0.5597], ["Si", 0.5, 0.3342, 0.561], ["Si", 0.6667, 0.666, 0.5605], ["Si", 0.8339, 0.0008, 0.5597], ["Si", 0.6671, 0.1677, 0.5602], ["Si", 0.8326, 0.5002, 0.5606], ["Si", 0.0003, 0.8341, 0.5602], ["Si", 0.9998, 0.3334, 0.5604], ["C", 0.1667, 0.5, 0.5463], ["C", 0.3333, 0.8333, 0.5463], ["C", 0.1667, 1.0, 0.5463], ["C", 0.3333, 0.3333, 0.5463], ["C", 0.5, 0.6667, 0.5463], ["C", 0.5, 0.1667, 0.5463], ["C", 0.6667, 0.5, 0.5463], ["C", 0.8333, 0.8333, 0.5463], ["C", 0.6667, 1.0, 0.5463], ["C", 0.8333, 0.3333, 0.5463], ["C", 0.0, 0.6667, 0.5463], ["C", 0.0, 0.1667, 0.5463], ["Si", 0.1667, 0.5, 0.5036], ["Si", 0.3333, 0.8333, 0.5036], ["Si", 0.1667, 1.0, 0.5036], ["Si", 0.3333, 0.3333, 0.5036], ["Si", 0.5, 0.6667, 0.5036], ["Si", 0.5, 0.1667, 0.5036], ["Si", 0.6667, 0.5, 0.5036], ["Si", 0.8333, 0.8333, 0.5036], ["Si", 0.6667, 1.0, 0.5036], ["Si", 0.8333, 0.3333, 0.5036], ["Si", 0.0, 0.6667, 0.5036], ["Si", 0.0, 0.1667, 0.5036], ["C", 0.1667, 0.6667, 0.4894], ["C", 0.3333, 0.0, 0.4894], ["C", 0.1667, 0.1667, 0.4894], ["C", 0.3333, 0.5, 0.4894], ["C", 0.5, 0.8333, 0.4894], ["C", 0.5, 0.3333, 0.4894], ["C", 0.6667, 0.6667, 0.4894], ["C", 0.8333, 0.0, 0.4894], ["C", 0.6667, 0.1667, 0.4894], ["C", 0.8333, 0.5, 0.4894], ["C", 0.0, 0.8333, 0.4894], ["C", 0.0, 0.3333, 0.4894], ["Si", 0.1667, 0.6667, 0.4469], ["Si", 0.3333, 0.0, 0.4469], ["Si", 0.1667, 0.1667, 0.4469], ["Si", 0.3333, 0.5, 0.4469], ["Si", 0.5, 0.8333, 0.4469], ["Si", 0.5, 0.3333, 0.4469], ["Si", 0.6667, 0.6667, 0.4469], ["Si", 0.8333, 0.0, 0.4469], ["Si", 0.6667, 0.1667, 0.4469], ["Si", 0.8333, 0.5, 0.4469], ["Si", 0.0, 0.8333, 0.4469], ["Si", 0.0, 0.3333, 0.4469], ["C", 1.0, 0.5, 0.4329], ["C", 0.1667, 0.8333, 0.4329], ["C", 0.0, 0.0, 0.4329], ["C", 0.1667, 0.3333, 0.4329], ["C", 0.3333, 0.6667, 0.4329], ["C", 0.3333, 0.1667, 0.4329], ["C", 0.5, 0.5, 0.4329], ["C", 0.6667, 0.8333, 0.4329], ["C", 0.5, 1.0, 0.4329], ["C", 0.6667, 0.3333, 0.4329], ["C", 0.8333, 0.6667, 0.4329], ["C", 0.8333, 0.1667, 0.4329], ["Si", 1.0, 0.5, 0.3903], ["Si", 0.1667, 0.8333, 0.3903], ["Si", 0.0, 0.0, 0.3903], ["Si", 0.1667, 0.3333, 0.3903], ["Si", 0.3333, 0.6667, 0.3903], ["Si", 0.3333, 0.1667, 0.3903], ["Si", 0.5, 0.5, 0.3903], ["Si", 0.6667, 0.8333, 0.3903], ["Si", 0.5, 1.0, 0.3903], ["Si", 0.6667, 0.3333, 0.3903], ["Si", 0.8333, 0.6667, 0.3903], ["Si", 0.8333, 0.1667, 0.3903], ["C", 0.1667, 0.6667, 0.3761], ["C", 0.3333, 0.0, 0.3761], ["C", 0.1667, 0.1667, 0.3761], ["C", 0.3333, 0.5, 0.3761], ["C", 0.5, 0.8333, 0.3761], ["C", 0.5, 0.3333, 0.3761], ["C", 0.6667, 0.6667, 0.3761], ["C", 0.8333, 0.0, 0.3761], ["C", 0.6667, 0.1667, 0.3761], ["C", 0.8333, 0.5, 0.3761], ["C", 0.0, 0.8333, 0.3761], ["C", 0.0, 0.3333, 0.3761], ["H", 0.1667, 0.6667, 0.352], ["H", 0.3333, 0.0, 0.352], ["H", 0.1667, 0.1667, 0.352], ["H", 0.3333, 0.5, 0.352], ["H", 0.5, 0.8333, 0.352], ["H", 0.5, 0.3333, 0.352], ["H", 0.6667, 0.6667, 0.352], ["H", 0.8333, 0.0, 0.352], ["H", 0.6667, 0.1667, 0.352], ["H", 0.8333, 0.5, 0.352], ["H", 0.0, 0.8333, 0.352], ["H", 0.0, 0.3333, 0.352], ["Si", 0.005, 0.5032, 0.0011], ["Si", 0.1701, 0.8343, 0.0017], ["Si", 0.0031, 0.0005, 0.9987], ["Si", 0.1664, 0.3339, 1.0], ["Si", 0.3317, 0.6645, 0.9988], ["Si", 0.3366, 0.1657, 0.9991], ["Si", 0.4925, 0.4951, 0.0007], ["Si", 0.6659, 0.828, 0.9982], ["Si", 0.4997, 0.9977, 0.9996], ["Si", 0.6682, 0.3377, 0.9994], ["Si", 0.8381, 0.6675, 0.0006], ["Si", 0.8371, 0.1752, 0.0008], ["C", 0.1702, 0.6685, 0.0147], ["C", 0.3358, 0.0003, 0.0146], ["C", 0.1685, 0.1667, 0.0127], ["C", 0.3304, 0.5005, 0.0145], ["C", 0.5004, 0.8307, 0.0127], ["C", 0.4999, 0.3327, 0.0142], ["C", 0.6669, 0.6636, 0.0133], ["C", 0.8339, 0.0008, 0.012], ["C", 0.6657, 0.1674, 0.0135], ["C", 0.8363, 0.5011, 0.0144], ["C", 0.0024, 0.8354, 0.0142], ["C", 0.003, 0.336, 0.0152], ["Si", 0.1677, 0.6668, 0.057], ["Si", 0.3341, 0.0005, 0.0569], ["Si", 0.167, 0.1666, 0.0561], ["Si", 0.3326, 0.5004, 0.0568], ["Si", 0.4999, 0.8326, 0.0561], ["Si", 0.4999, 0.333, 0.0566], ["Si", 0.6667, 0.6661, 0.0563], ["Si", 0.8334, 1.0, 0.0559], ["Si", 0.6661, 0.1667, 0.0564], ["Si", 0.8335, 0.5, 0.0568], ["Si", 0.0003, 0.834, 0.0568], ["Si", 0.0006, 0.3339, 0.0572], ["C", 0.1667, 0.5, 0.0707], ["C", 0.3333, 0.8333, 0.0707], ["C", 0.1667, 1.0, 0.0707], ["C", 0.3333, 0.3333, 0.0707], ["C", 0.5, 0.6667, 0.0707], ["C", 0.5, 0.1667, 0.0707], ["C", 0.6667, 0.5, 0.0707], ["C", 0.8333, 0.8333, 0.0707], ["C", 0.6667, 1.0, 0.0707], ["C", 0.8333, 0.3333, 0.0707], ["C", 0.0, 0.6667, 0.0707], ["C", 0.0, 0.1667, 0.0707], ["Si", 0.1667, 0.5, 0.1134], ["Si", 0.3333, 0.8333, 0.1134], ["Si", 0.1667, 1.0, 0.1134], ["Si", 0.3333, 0.3333, 0.1134], ["Si", 0.5, 0.6667, 0.1134], ["Si", 0.5, 0.1667, 0.1134], ["Si", 0.6667, 0.5, 0.1134], ["Si", 0.8333, 0.8333, 0.1134], ["Si", 0.6667, 1.0, 0.1134], ["Si", 0.8333, 0.3333, 0.1134], ["Si", 0.0, 0.6667, 0.1134], ["Si", 0.0, 0.1667, 0.1134], ["C", 0.1667, 0.6667, 0.1276], ["C", 0.3333, 0.0, 0.1276], ["C", 0.1667, 0.1667, 0.1276], ["C", 0.3333, 0.5, 0.1276], ["C", 0.5, 0.8333, 0.1276], ["C", 0.5, 0.3333, 0.1276], ["C", 0.6667, 0.6667, 0.1276], ["C", 0.8333, 0.0, 0.1276], ["C", 0.6667, 0.1667, 0.1276], ["C", 0.8333, 0.5, 0.1276], ["C", 0.0, 0.8333, 0.1276], ["C", 0.0, 0.3333, 0.1276], ["Si", 0.1667, 0.6667, 0.1701], ["Si", 0.3333, 0.0, 0.1701], ["Si", 0.1667, 0.1667, 0.1701], ["Si", 0.3333, 0.5, 0.1701], ["Si", 0.5, 0.8333, 0.1701], ["Si", 0.5, 0.3333, 0.1701], ["Si", 0.6667, 0.6667, 0.1701], ["Si", 0.8333, 0.0, 0.1701], ["Si", 0.6667, 0.1667, 0.1701], ["Si", 0.8333, 0.5, 0.1701], ["Si", 0.0, 0.8333, 0.1701], ["Si", 0.0, 0.3333, 0.1701], ["C", 1.0, 0.5, 0.1841], ["C", 0.1667, 0.8333, 0.1841], ["C", 0.0, 0.0, 0.1841], ["C", 0.1667, 0.3333, 0.1841], ["C", 0.3333, 0.6667, 0.1841], ["C", 0.3333, 0.1667, 0.1841], ["C", 0.5, 0.5, 0.1841], ["C", 0.6667, 0.8333, 0.1841], ["C", 0.5, 1.0, 0.1841], ["C", 0.6667, 0.3333, 0.1841], ["C", 0.8333, 0.6667, 0.1841], ["C", 0.8333, 0.1667, 0.1841], ["Si", 1.0, 0.5, 0.2268], ["Si", 0.1667, 0.8333, 0.2268], ["Si", 0.0, 0.0, 0.2268], ["Si", 0.1667, 0.3333, 0.2268], ["Si", 0.3333, 0.6667, 0.2268], ["Si", 0.3333, 0.1667, 0.2268], ["Si", 0.5, 0.5, 0.2268], ["Si", 0.6667, 0.8333, 0.2268], ["Si", 0.5, 1.0, 0.2268], ["Si", 0.6667, 0.3333, 0.2268], ["Si", 0.8333, 0.6667, 0.2268], ["Si", 0.8333, 0.1667, 0.2268], ["C", 0.1667, 0.6667, 0.241], ["C", 0.3333, 0.0, 0.241], ["C", 0.1667, 0.1667, 0.241], ["C", 0.3333, 0.5, 0.241], ["C", 0.5, 0.8333, 0.241], ["C", 0.5, 0.3333, 0.241], ["C", 0.6667, 0.6667, 0.241], ["C", 0.8333, 0.0, 0.241], ["C", 0.6667, 0.1667, 0.241], ["C", 0.8333, 0.5, 0.241], ["C", 0.0, 0.8333, 0.241], ["C", 0.0, 0.3333, 0.241], ["H", 0.1667, 0.6667, 0.2651], ["H", 0.3333, 0.0, 0.2651], ["H", 0.1667, 0.1667, 0.2651], ["H", 0.3333, 0.5, 0.2651], ["H", 0.5, 0.8333, 0.2651], ["H", 0.5, 0.3333, 0.2651], ["H", 0.6667, 0.6667, 0.2651], ["H", 0.8333, 0.0, 0.2651], ["H", 0.6667, 0.1667, 0.2651], ["H", 0.8333, 0.5, 0.2651], ["H", 0.0, 0.8333, 0.2651], ["H", 0.0, 0.3333, 0.2651], ["O", 0.8501, 0.2021, 0.9643], ["O", 0.466, 0.4845, 0.9647], ["O", 0.3153, 0.6963, 0.8958], ["Zr", 0.5129, 0.6925, 0.6835], ["Zr", 0.8966, 0.8295, 0.7479], ["Zr", 0.5128, 0.1752, 0.9363], ["O", 0.5037, 0.3093, 0.9062], ["O", 0.8819, 0.4444, 0.7077], ["O", 0.6274, 0.4671, 0.7446], ["O", 0.0416, 0.4337, 0.8323], ["O", 0.372, 0.698, 0.8324], ["O", 0.3569, 0.6968, 0.655], ["O", 0.6258, 0.8712, 0.8878], ["O", 0.3347, 0.183, 0.6553], ["O", 0.0815, 0.0094, 0.7661], ["O", 0.8451, 0.1696, 0.7132], ["Zr", 0.2383, 0.4779, 0.9296], ["O", 0.0154, 0.5087, 0.9643], ["La", 0.2238, 0.8099, 0.8587], ["O", 0.3745, 0.2368, 0.7772], ["O", 0.173, 0.8323, 0.9646], ["N", 0.1565, 0.8347, 0.906], ["O", 0.4513, 0.0044, 0.9031], ["O", 0.1315, 0.2548, 0.8034], ["Zr", 0.0131, 0.8299, 0.935], ["O", 0.9568, 0.9918, 0.7135], ["O", 0.6672, 0.3317, 0.655], ["O", 0.7027, 0.2845, 0.8582], ["N", 0.8683, 0.1169, 0.8683], ["O", 0.3148, 0.8651, 0.7443], ["O", 0.0419, 0.4222, 0.906], ["O", 0.2473, 0.4753, 0.7639], ["La", 0.7129, 0.2736, 0.7425], ["O", 0.7206, 0.7958, 0.7688], ["O", 0.9501, 0.722, 0.7165], ["O", 0.2852, 0.4396, 0.852], ["O", 0.025, 0.9532, 0.8385], ["La", 0.5317, 0.217, 0.816], ["O", 0.9079, 0.6985, 0.7818], ["O", 0.4811, 0.1585, 0.721], ["O", 0.4731, 0.5305, 0.7956], ["Zr", 0.2362, 0.4924, 0.8092], ["Zr", 0.3681, 0.3339, 0.8787], ["Zr", 0.0496, 0.3184, 0.8688], ["Zr", 0.174, 0.092, 0.8104], ["O", 0.829, 0.1546, 0.6536], ["Zr", 0.7613, 0.4902, 0.8649], ["O", 0.319, 0.6598, 0.9604], ["O", 0.8635, 0.6897, 0.6534], ["O", 0.0021, 0.5052, 0.6521], ["La", 0.8085, 0.015, 0.9331], ["O", 0.2065, 0.9768, 0.7058], ["O", 0.3502, 0.157, 0.9625], ["O", 0.4973, 0.9975, 0.8407], ["La", 0.0545, 0.2272, 0.7487], ["O", 0.7266, 0.477, 0.8154], ["O", 0.9296, 0.4209, 0.7705], ["O", 0.2921, 0.9872, 0.7981], ["O", 0.1713, 0.6562, 0.7933], ["Zr", 0.4872, 0.6759, 0.8663], ["O", 0.1723, 0.8525, 0.6533], ["Zr", 0.026, 0.8704, 0.6821], ["O", 0.716, 0.1884, 0.9153], ["O", 0.8263, 0.5234, 0.9082], ["Zr", 0.6885, 0.6506, 0.8022], ["O", 0.1793, 0.28, 0.8997], ["N", 0.4967, 0.5102, 0.657], ["Zr", 0.2988, 0.0522, 0.7479], ["La", 0.4152, 0.9983, 0.6825], ["O", 0.9761, 0.9929, 0.6535], ["Zr", 0.9676, 0.3467, 0.6812], ["N", 0.6752, 0.3486, 0.9606], ["La", 0.4414, 0.87, 0.7893], ["Zr", 0.9566, 0.5561, 0.8052], ["Zr", 0.7885, 0.9847, 0.6878], ["La", 0.639, 0.5669, 0.9315], ["O", 0.6658, 0.8167, 0.9613], ["O", 0.1207, 0.4163, 0.7121], ["O", 0.4239, 0.5331, 0.9057], ["Zr", 0.6397, 0.0725, 0.8749], ["O", 0.7209, 0.7624, 0.7009], ["O", 0.5819, 0.5167, 0.8654], ["O", 0.573, 0.9084, 0.698], ["O", 0.4883, 0.9885, 0.962], ["O", 0.6695, 0.8432, 0.6507], ["La", 0.1128, 0.6059, 0.7376], ["Zr", 0.8579, 0.384, 0.9356], ["O", 0.1642, 0.341, 0.9631], ["O", 0.0037, 0.9912, 0.9609], ["Zr", 0.3085, 0.3384, 0.6817], ["O", 0.962, 0.635, 0.8488], ["N", 0.6835, 0.7696, 0.8368], ["Zr", 0.4273, 0.4266, 0.7537], ["O", 0.5993, 0.1073, 0.7799], ["O", 0.8701, 0.8443, 0.9048], ["O", 0.8542, 0.6752, 0.9632], ["La", 0.7171, 0.5227, 0.6912], ["O", 0.4247, 0.525, 0.7123], ["Zr", 0.3178, 0.8277, 0.9301], ["O", 0.267, 0.251, 0.7258], ["O", 0.3277, 0.1913, 0.8449], ["N", 0.1492, 0.3297, 0.6565], ["Zr", 0.8498, 0.9156, 0.8624]]}, "structure_after_r2scan": {"lattice_angstrom": [[9.228, 5.328, 0.0], [-9.228, 5.328, 0.0], [0.0, 0.0, 44.414]], "sites_fractional": [["Si", 0.9986, 0.5011, 0.6167], ["Si", 0.1641, 0.8324, 0.6167], ["Si", 0.9963, 0.0002, 0.6168], ["Si", 0.1625, 0.3336, 0.6185], ["Si", 0.3325, 0.6691, 0.6187], ["Si", 0.3333, 0.1734, 0.6186], ["Si", 0.4988, 0.5018, 0.619], ["Si", 0.6693, 0.8342, 0.6148], ["Si", 0.5017, 0.0007, 0.6075], ["Si", 0.6647, 0.3349, 0.6189], ["Si", 0.8369, 0.6695, 0.617], ["Si", 0.8331, 0.1636, 0.6167], ["C", 0.1673, 0.6684, 0.6032], ["C", 0.3337, 0.003, 0.604], ["C", 0.1652, 0.1668, 0.6036], ["C", 0.3317, 0.5021, 0.6039], ["C", 0.4995, 0.8325, 0.6018], ["C", 0.4995, 0.335, 0.6036], ["C", 0.6673, 0.6663, 0.603], ["C", 0.8331, 0.0008, 0.6016], ["C", 0.6682, 0.169, 0.6031], ["C", 0.8314, 0.5001, 0.6031], ["C", 0.0012, 0.8362, 0.6023], ["C", 0.9968, 0.3326, 0.6028], ["Si", 0.1663, 0.666, 0.5607], ["Si", 0.3327, 0.0008, 0.5596], ["Si", 0.1667, 0.1673, 0.561], ["Si", 0.3325, 0.5, 0.5613], ["Si", 0.4995, 0.8319, 0.5591], ["Si", 0.4998, 0.3345, 0.5612], ["Si", 0.6669, 0.6657, 0.5606], ["Si", 0.8343, 0.0004, 0.5598], ["Si", 0.668, 0.1682, 0.5595], ["Si", 0.8323, 0.5, 0.5608], ["Si", 0.9997, 0.8333, 0.5603], ["Si", 0.9998, 0.3329, 0.5606], ["C", 0.1667, 0.5, 0.5463], ["C", 0.3333, 0.8333, 0.5463], ["C", 0.1667, 1.0, 0.5463], ["C", 0.3333, 0.3333, 0.5463], ["C", 0.5, 0.6667, 0.5463], ["C", 0.5, 0.1667, 0.5463], ["C", 0.6667, 0.5, 0.5463], ["C", 0.8333, 0.8333, 0.5463], ["C", 0.6667, 1.0, 0.5463], ["C", 0.8333, 0.3333, 0.5463], ["C", 0.0, 0.6667, 0.5463], ["C", 0.0, 0.1667, 0.5463], ["Si", 0.1667, 0.5, 0.5036], ["Si", 0.3333, 0.8333, 0.5036], ["Si", 0.1667, 1.0, 0.5036], ["Si", 0.3333, 0.3333, 0.5036], ["Si", 0.5, 0.6667, 0.5036], ["Si", 0.5, 0.1667, 0.5036], ["Si", 0.6667, 0.5, 0.5036], ["Si", 0.8333, 0.8333, 0.5036], ["Si", 0.6667, 1.0, 0.5036], ["Si", 0.8333, 0.3333, 0.5036], ["Si", 0.0, 0.6667, 0.5036], ["Si", 0.0, 0.1667, 0.5036], ["C", 0.1667, 0.6667, 0.4894], ["C", 0.3333, 0.0, 0.4894], ["C", 0.1667, 0.1667, 0.4894], ["C", 0.3333, 0.5, 0.4894], ["C", 0.5, 0.8333, 0.4894], ["C", 0.5, 0.3333, 0.4894], ["C", 0.6667, 0.6667, 0.4894], ["C", 0.8333, 0.0, 0.4894], ["C", 0.6667, 0.1667, 0.4894], ["C", 0.8333, 0.5, 0.4894], ["C", 0.0, 0.8333, 0.4894], ["C", 0.0, 0.3333, 0.4894], ["Si", 0.1667, 0.6667, 0.4469], ["Si", 0.3333, 0.0, 0.4469], ["Si", 0.1667, 0.1667, 0.4469], ["Si", 0.3333, 0.5, 0.4469], ["Si", 0.5, 0.8333, 0.4469], ["Si", 0.5, 0.3333, 0.4469], ["Si", 0.6667, 0.6667, 0.4469], ["Si", 0.8333, 0.0, 0.4469], ["Si", 0.6667, 0.1667, 0.4469], ["Si", 0.8333, 0.5, 0.4469], ["Si", 0.0, 0.8333, 0.4469], ["Si", 0.0, 0.3333, 0.4469], ["C", 1.0, 0.5, 0.4329], ["C", 0.1667, 0.8333, 0.4329], ["C", 0.0, 0.0, 0.4329], ["C", 0.1667, 0.3333, 0.4329], ["C", 0.3333, 0.6667, 0.4329], ["C", 0.3333, 0.1667, 0.4329], ["C", 0.5, 0.5, 0.4329], ["C", 0.6667, 0.8333, 0.4329], ["C", 0.5, 1.0, 0.4329], ["C", 0.6667, 0.3333, 0.4329], ["C", 0.8333, 0.6667, 0.4329], ["C", 0.8333, 0.1667, 0.4329], ["Si", 1.0, 0.5, 0.3903], ["Si", 0.1667, 0.8333, 0.3903], ["Si", 0.0, 0.0, 0.3903], ["Si", 0.1667, 0.3333, 0.3903], ["Si", 0.3333, 0.6667, 0.3903], ["Si", 0.3333, 0.1667, 0.3903], ["Si", 0.5, 0.5, 0.3903], ["Si", 0.6667, 0.8333, 0.3903], ["Si", 0.5, 1.0, 0.3903], ["Si", 0.6667, 0.3333, 0.3903], ["Si", 0.8333, 0.6667, 0.3903], ["Si", 0.8333, 0.1667, 0.3903], ["C", 0.1667, 0.6667, 0.3761], ["C", 0.3333, 0.0, 0.3761], ["C", 0.1667, 0.1667, 0.3761], ["C", 0.3333, 0.5, 0.3761], ["C", 0.5, 0.8333, 0.3761], ["C", 0.5, 0.3333, 0.3761], ["C", 0.6667, 0.6667, 0.3761], ["C", 0.8333, 0.0, 0.3761], ["C", 0.6667, 0.1667, 0.3761], ["C", 0.8333, 0.5, 0.3761], ["C", 0.0, 0.8333, 0.3761], ["C", 0.0, 0.3333, 0.3761], ["H", 0.1667, 0.6667, 0.352], ["H", 0.3333, 0.0, 0.352], ["H", 0.1667, 0.1667, 0.352], ["H", 0.3333, 0.5, 0.352], ["H", 0.5, 0.8333, 0.352], ["H", 0.5, 0.3333, 0.352], ["H", 0.6667, 0.6667, 0.352], ["H", 0.8333, 0.0, 0.352], ["H", 0.6667, 0.1667, 0.352], ["H", 0.8333, 0.5, 0.352], ["H", 0.0, 0.8333, 0.352], ["H", 0.0, 0.3333, 0.352], ["Si", 0.0026, 0.5007, 0.0011], ["Si", 0.168, 0.8319, 0.0024], ["Si", 0.0017, 0.9995, 0.9991], ["Si", 0.1663, 0.3334, 0.9998], ["Si", 0.3304, 0.6619, 0.9994], ["Si", 0.336, 0.1641, 0.9996], ["Si", 0.4935, 0.4949, 0.0009], ["Si", 0.6645, 0.8268, 0.9989], ["Si", 0.4973, 0.9943, 0.0004], ["Si", 0.6668, 0.3344, 0.9995], ["Si", 0.8355, 0.6653, 0.0007], ["Si", 0.8361, 0.172, 0.001], ["C", 0.1681, 0.6658, 0.0149], ["C", 0.334, 0.9982, 0.0151], ["C", 0.1679, 0.1658, 0.0128], ["C", 0.3305, 0.4988, 0.0148], ["C", 0.4989, 0.8286, 0.0133], ["C", 0.4996, 0.3316, 0.0144], ["C", 0.6663, 0.6629, 0.0138], ["C", 0.8331, 0.9993, 0.0126], ["C", 0.6647, 0.1647, 0.0137], ["C", 0.8345, 0.4993, 0.0144], ["C", 0.0006, 0.8336, 0.0144], ["C", 0.002, 0.3343, 0.0152], ["Si", 0.1671, 0.6662, 0.057], ["Si", 0.3337, 0.0, 0.057], ["Si", 0.167, 0.1666, 0.0561], ["Si", 0.3324, 0.4999, 0.0568], ["Si", 0.4996, 0.832, 0.0563], ["Si", 0.5, 0.3328, 0.0565], ["Si", 0.6665, 0.6658, 0.0564], ["Si", 0.8332, 0.9997, 0.056], ["Si", 0.6659, 0.1663, 0.0564], ["Si", 0.8331, 0.4996, 0.0567], ["Si", 0.9999, 0.8336, 0.0568], ["Si", 0.0006, 0.3337, 0.057], ["C", 0.1667, 0.5, 0.0707], ["C", 0.3333, 0.8333, 0.0707], ["C", 0.1667, 1.0, 0.0707], ["C", 0.3333, 0.3333, 0.0707], ["C", 0.5, 0.6667, 0.0707], ["C", 0.5, 0.1667, 0.0707], ["C", 0.6667, 0.5, 0.0707], ["C", 0.8333, 0.8333, 0.0707], ["C", 0.6667, 1.0, 0.0707], ["C", 0.8333, 0.3333, 0.0707], ["C", 0.0, 0.6667, 0.0707], ["C", 0.0, 0.1667, 0.0707], ["Si", 0.1667, 0.5, 0.1134], ["Si", 0.3333, 0.8333, 0.1134], ["Si", 0.1667, 1.0, 0.1134], ["Si", 0.3333, 0.3333, 0.1134], ["Si", 0.5, 0.6667, 0.1134], ["Si", 0.5, 0.1667, 0.1134], ["Si", 0.6667, 0.5, 0.1134], ["Si", 0.8333, 0.8333, 0.1134], ["Si", 0.6667, 1.0, 0.1134], ["Si", 0.8333, 0.3333, 0.1134], ["Si", 0.0, 0.6667, 0.1134], ["Si", 0.0, 0.1667, 0.1134], ["C", 0.1667, 0.6667, 0.1276], ["C", 0.3333, 0.0, 0.1276], ["C", 0.1667, 0.1667, 0.1276], ["C", 0.3333, 0.5, 0.1276], ["C", 0.5, 0.8333, 0.1276], ["C", 0.5, 0.3333, 0.1276], ["C", 0.6667, 0.6667, 0.1276], ["C", 0.8333, 0.0, 0.1276], ["C", 0.6667, 0.1667, 0.1276], ["C", 0.8333, 0.5, 0.1276], ["C", 0.0, 0.8333, 0.1276], ["C", 0.0, 0.3333, 0.1276], ["Si", 0.1667, 0.6667, 0.1701], ["Si", 0.3333, 0.0, 0.1701], ["Si", 0.1667, 0.1667, 0.1701], ["Si", 0.3333, 0.5, 0.1701], ["Si", 0.5, 0.8333, 0.1701], ["Si", 0.5, 0.3333, 0.1701], ["Si", 0.6667, 0.6667, 0.1701], ["Si", 0.8333, 0.0, 0.1701], ["Si", 0.6667, 0.1667, 0.1701], ["Si", 0.8333, 0.5, 0.1701], ["Si", 0.0, 0.8333, 0.1701], ["Si", 0.0, 0.3333, 0.1701], ["C", 1.0, 0.5, 0.1841], ["C", 0.1667, 0.8333, 0.1841], ["C", 0.0, 0.0, 0.1841], ["C", 0.1667, 0.3333, 0.1841], ["C", 0.3333, 0.6667, 0.1841], ["C", 0.3333, 0.1667, 0.1841], ["C", 0.5, 0.5, 0.1841], ["C", 0.6667, 0.8333, 0.1841], ["C", 0.5, 1.0, 0.1841], ["C", 0.6667, 0.3333, 0.1841], ["C", 0.8333, 0.6667, 0.1841], ["C", 0.8333, 0.1667, 0.1841], ["Si", 1.0, 0.5, 0.2268], ["Si", 0.1667, 0.8333, 0.2268], ["Si", 0.0, 0.0, 0.2268], ["Si", 0.1667, 0.3333, 0.2268], ["Si", 0.3333, 0.6667, 0.2268], ["Si", 0.3333, 0.1667, 0.2268], ["Si", 0.5, 0.5, 0.2268], ["Si", 0.6667, 0.8333, 0.2268], ["Si", 0.5, 1.0, 0.2268], ["Si", 0.6667, 0.3333, 0.2268], ["Si", 0.8333, 0.6667, 0.2268], ["Si", 0.8333, 0.1667, 0.2268], ["C", 0.1667, 0.6667, 0.241], ["C", 0.3333, 0.0, 0.241], ["C", 0.1667, 0.1667, 0.241], ["C", 0.3333, 0.5, 0.241], ["C", 0.5, 0.8333, 0.241], ["C", 0.5, 0.3333, 0.241], ["C", 0.6667, 0.6667, 0.241], ["C", 0.8333, 0.0, 0.241], ["C", 0.6667, 0.1667, 0.241], ["C", 0.8333, 0.5, 0.241], ["C", 0.0, 0.8333, 0.241], ["C", 0.0, 0.3333, 0.241], ["H", 0.1667, 0.6667, 0.2651], ["H", 0.3333, 0.0, 0.2651], ["H", 0.1667, 0.1667, 0.2651], ["H", 0.3333, 0.5, 0.2651], ["H", 0.5, 0.8333, 0.2651], ["H", 0.5, 0.3333, 0.2651], ["H", 0.6667, 0.6667, 0.2651], ["H", 0.8333, 0.0, 0.2651], ["H", 0.6667, 0.1667, 0.2651], ["H", 0.8333, 0.5, 0.2651], ["H", 0.0, 0.8333, 0.2651], ["H", 0.0, 0.3333, 0.2651], ["O", 0.8491, 0.1951, 0.9644], ["O", 0.4721, 0.4869, 0.9649], ["O", 0.2883, 0.67, 0.9005], ["Zr", 0.5114, 0.6867, 0.6836], ["Zr", 0.8975, 0.8169, 0.748], ["Zr", 0.5104, 0.1647, 0.9368], ["O", 0.4933, 0.2933, 0.9071], ["O", 0.876, 0.4306, 0.7081], ["O", 0.6251, 0.4529, 0.7447], ["O", 0.0385, 0.4187, 0.8326], ["O", 0.3722, 0.6828, 0.8323], ["O", 0.3568, 0.6994, 0.655], ["O", 0.6145, 0.849, 0.8857], ["O", 0.3315, 0.1773, 0.6557], ["O", 0.0775, 0.9961, 0.7664], ["O", 0.8489, 0.1607, 0.7135], ["Zr", 0.2388, 0.4772, 0.9285], ["O", 0.008, 0.5041, 0.9642], ["La", 0.2192, 0.7967, 0.8608], ["O", 0.3668, 0.2227, 0.7773], ["O", 0.1679, 0.8279, 0.9654], ["N", 0.1526, 0.8323, 0.9072], ["O", 0.4468, 0.9856, 0.9035], ["O", 0.1227, 0.237, 0.8049], ["Zr", 0.0105, 0.8291, 0.9362], ["O", 0.9547, 0.9783, 0.7133], ["O", 0.6629, 0.324, 0.6551], ["O", 0.6955, 0.2666, 0.8585], ["N", 0.8598, 0.0981, 0.8696], ["O", 0.3071, 0.8469, 0.7436], ["O", 0.0324, 0.3977, 0.9062], ["O", 0.2457, 0.4558, 0.7646], ["La", 0.7113, 0.254, 0.7422], ["O", 0.7232, 0.7834, 0.769], ["O", 0.9456, 0.7095, 0.7155], ["O", 0.2853, 0.4255, 0.8515], ["O", 0.0252, 0.9411, 0.8399], ["La", 0.5273, 0.2017, 0.8157], ["O", 0.9104, 0.6811, 0.7805], ["O", 0.4755, 0.1402, 0.7214], ["O", 0.4739, 0.5151, 0.7957], ["Zr", 0.2324, 0.4763, 0.8096], ["Zr", 0.362, 0.3154, 0.8786], ["Zr", 0.0442, 0.2978, 0.8686], ["Zr", 0.1698, 0.0774, 0.8107], ["O", 0.8266, 0.1505, 0.6538], ["Zr", 0.76, 0.4748, 0.8642], ["O", 0.3158, 0.6545, 0.9615], ["O", 0.8593, 0.6838, 0.6535], ["O", 0.0009, 0.5018, 0.6529], ["La", 0.8041, 0.0069, 0.9328], ["O", 0.2012, 0.9607, 0.7064], ["O", 0.3516, 0.1537, 0.9632], ["O", 0.4871, 0.9814, 0.8407], ["La", 0.0543, 0.2166, 0.7488], ["O", 0.7274, 0.4595, 0.8148], ["O", 0.9269, 0.3979, 0.7708], ["O", 0.2882, 0.973, 0.797], ["O", 0.1686, 0.6387, 0.7932], ["Zr", 0.4936, 0.6547, 0.8636], ["O", 0.1706, 0.8476, 0.6533], ["Zr", 0.0212, 0.8608, 0.6818], ["O", 0.7085, 0.1729, 0.9156], ["O", 0.8204, 0.5062, 0.9076], ["Zr", 0.6894, 0.6311, 0.8006], ["O", 0.1735, 0.2609, 0.8989], ["N", 0.4938, 0.5046, 0.6575], ["Zr", 0.294, 0.0369, 0.7484], ["La", 0.4053, 0.984, 0.683], ["O", 0.9734, 0.9877, 0.6538], ["Zr", 0.9683, 0.3407, 0.681], ["N", 0.6731, 0.3394, 0.9606], ["La", 0.4327, 0.8534, 0.7894], ["Zr", 0.955, 0.5361, 0.8053], ["Zr", 0.7883, 0.9766, 0.6876], ["La", 0.637, 0.5547, 0.9304], ["O", 0.6639, 0.8173, 0.9621], ["O", 0.1203, 0.4097, 0.7122], ["O", 0.4205, 0.5203, 0.9047], ["Zr", 0.6304, 0.055, 0.8749], ["O", 0.7166, 0.754, 0.7008], ["O", 0.579, 0.4961, 0.866], ["O", 0.5728, 0.9041, 0.6979], ["O", 0.4833, 0.9813, 0.963], ["O", 0.6663, 0.8384, 0.6508], ["La", 0.1033, 0.5931, 0.738], ["Zr", 0.8559, 0.3714, 0.9355], ["O", 0.1662, 0.3431, 0.9631], ["O", 0.0006, 0.9903, 0.9615], ["Zr", 0.3073, 0.3342, 0.6816], ["O", 0.9624, 0.6194, 0.8485], ["N", 0.6877, 0.7444, 0.8368], ["Zr", 0.4242, 0.4134, 0.7535], ["O", 0.5953, 0.0912, 0.7801], ["O", 0.8622, 0.8321, 0.9059], ["O", 0.8487, 0.6717, 0.9634], ["La", 0.7144, 0.5136, 0.6914], ["O", 0.4257, 0.5202, 0.7128], ["Zr", 0.3101, 0.8183, 0.9319], ["O", 0.267, 0.2412, 0.7251], ["O", 0.324, 0.1732, 0.8448], ["N", 0.1488, 0.3267, 0.6567], ["Zr", 0.8469, 0.8993, 0.8628]]}, "definitions": "The barrier for holes is the channel's valence edge less the insulator's, and that for electrons is the insulator's conduction edge less the channel's. By our own rule, the glass's valence edge passes over one filled level for every 20 anions, which in oxides usually puts it 0.2 to 0.7 eV under the highest, and with nitrogen can put it further. Its conduction edge passes over up to as many empty levels that are spread over fewer than ten atoms.", "run_times": ["r²SCAN and HSE06 on the channel's crystal (8 atoms): 8 s on 16 vCPUs (Intel Xeon).", "melt, quench and vibrations of the glass with PET-MAD, 6 runs (94 atoms): 1,586 to 2,469 s each on 4 vCPUs (AMD EPYC).", "r²SCAN relaxation of the glass in the DFT code, 6 runs (94 atoms): 248 to 371 s each on 16 vCPUs (Intel Xeon).", "levels of the glass in the DFT code, once with HSE06 and twice with dielectric-dependent PBE0, 6 runs (94 atoms): 337 to 538 s each on 16 vCPUs (Intel Xeon).", "melt and quench of the insulator on the channel with PET-MAD, 10 runs (271 atoms): 1,190 to 2,723 s each on 16 vCPUs (AMD EPYC).", "r²SCAN relaxation of the stack in the DFT code, 10 runs (367 atoms): 217 to 417 s each on 16 vCPUs (Intel Xeon)."]}